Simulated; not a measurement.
{"material": "Pt(001) on HfO₂(101) (tetragonal zirconia structure)", "family": "metal films on oxides and halides", "design": {"metal": "Pt(001)", "substrate": "t-HfO2(101)"}, "interface": "Pt(001) on HfO₂(101) (tetragonal zirconia structure)", "metal_structure": "fcc", "model": "A clean film on a clean face, at 0 K. It is strained to a common cell with at least six of its atoms to a layer, and never to a smaller one or a multiple of that, even where the two lattices match, so it usually meets the face at many different sites. The work of adhesion is the work to part them, or twice the metal's surface energy if that is less. The contact angle follows from it by the Young–Dupré equation.", "method": "r²SCAN+rVV10 with PAW at 450 eV, in the DFT code. The learned potential PET-MAD searched for the face's reconstruction and the film's placing, and DFT relaxed the lowest that it found, with the ceramic's lower half held and the film's outer layers rigid. There is no dipole correction. Each material's crystal and surface energy, and an insulator's band edges, were calculated once beforehand, and aren't among this design's timed runs.", "check_against_measurements": {"summary": "The work of adhesion was compared with published wetting, mostly read at second hand (Harding 1970, Ogino 1973, Li 1992, Gladkikh 2015, and others). Nearly all is of liquid drops, whose works were divided by 0.78, the median ratio of the liquids' measured tensions to the calculated surface energies. On 46 pairs, changes were 0.73 J/m² off, against 0.84 for predicting none, but changes of substrate alone were no better than predicting none, and Fe, Co and Ni on silica came out about 1 J/m² too low. So the least change is supported only for a change of metal. A single contact angle, fitted to all pairs, does better, at 0.60. Pairs that reacted in the laboratory were left out, though some are allowed here, such as Ti on MgO. The angle was not scored, and the height and the barrier are unchecked. Three pairs that were found later, on Y₂O₃ and BaTiO₃, were missed by 0.4 to 0.6 J/m², and leave those figures nearly as they are. Only 16 of the listed crystals were compared, so the rest are unchecked, as are films of Sb, Bi and compounds.", "properties": {"work of adhesion": {"bar": "missed, with an error in a change of 0.73 J/m² where at most 0.45 was allowed, and 73% of signs right where 80% were needed", "least_change_taken_as_resolved": "0.8 J/m²"}}, "failed": {"a work of adhesion's change between two substrates": "an error in a change of 0.68 J/m², against a bar of 0.45 and 0.60 for predicting no change"}}, "work_of_adhesion_J_per_m2": 1.4, "work_to_part_J_per_m2": 1.4, "work_to_part_before_sides_relax_J_per_m2": 1.96, "work_to_part_by_PET_MAD_J_per_m2": 0.84, "contact_angle_degrees": 116, "metal_surface_energy_J_per_m2": 2.5, "ceramic_surface_energy_mean_of_both_faces_J_per_m2": 1.57, "first_layer_above_highest_ceramic_atom_angstrom": 1.67, "first_layer_to_nearest_ceramic_atom": {"Pt–O": {"least_angstrom": 2.09, "mean_angstrom": 2.48}, "Pt–Hf": {"least_angstrom": 2.82, "mean_angstrom": 3.05}}, "in_the_top_angstrom_of_a_cell_of_the_bare_face": "2 O and 2 Hf", "area_angstrom2": 89.7, "film_principal_strains": [0.0365, -0.0639], "angle_as_laid_between_film_shortest_in_plane_bond_and_face_shortest_repeat_degrees": 23.8, "k_mesh": [4, 2, 1], "electron_barrier_with_HSE06_edges_eV": 3.14, "ceramic_HSE06_gap_on_its_mesh_eV": 6.36, "barrier_range_over_the_middle_atoms_eV": 0.5, "barrier_definition": "The bulk's HSE06 conduction edge, lined up on the electrostatic potential at the slab's middle atoms, less the slab's r²SCAN+rVV10 Fermi level. The range is the span of those atoms' line-ups. That span is between single sites of a thin, relaxed slab, and isn't the mean's error. In 173 test designs the innermost atoms alone moved the mean by at most about 0.25 eV.", "bulk_HSE06_and_r2SCAN_edges_seconds_on_16_CPUs": 11, "structure_relaxed_by_PET_MAD": {"cell_angstrom": [[-6.285, 0.0, 0.0], [0.0, -14.274, 0.0], [0.0, 0.0, 26.609]], "elements": ["O", "O", "O", "O", "O", "O", "O", "O", "Hf", "Hf", "Hf", "Hf", "Hf", "Hf", "Hf", "Hf", "O", "O", "O", "O", "O", "O", "O", "O", "O", "O", "O", "O", "O", "O", "O", "O", "Hf", "Hf", "Hf", "Hf", "Hf", "Hf", "Hf", "Hf", "O", "O", "O", "O", "O", "O", "O", "O", "O", "O", "O", "O", "O", "O", "O", "O", "Hf", "Hf", "Hf", "Hf", "Hf", "Hf", "Hf", "Hf", "O", "O", "O", "O", "O", "O", "O", "O", "Pt", "Pt", "Pt", "Pt", "Pt", "Pt", "Pt", "Pt", "Pt", "Pt", "Pt", "Pt", "Pt", "Pt", "Pt", "Pt", "Pt", "Pt", "Pt", "Pt", "Pt", "Pt", "Pt", "Pt", "Pt", "Pt", "Pt", "Pt", "Pt", "Pt", "Pt", "Pt", "Pt", "Pt", "Pt", "Pt", "Pt", "Pt", "Pt", "Pt", "Pt", "Pt", "Pt", "Pt", "Pt", "Pt", "Pt", "Pt"], "positions_angstrom": [[-1.037, -9.108, 5.5], [-1.037, -5.54, 5.5], [-1.037, -1.971, 5.5], [-1.037, -12.677, 5.5], [-4.501, -10.75, 5.749], [-4.501, -7.182, 5.749], [-4.501, -3.613, 5.749], [-4.501, -0.045, 5.749], [-2.248, -10.643, 6.448], [-2.248, -7.074, 6.448], [-2.248, -3.506, 6.448], [-2.248, -14.212, 6.448], [-5.469, -8.986, 6.359], [-5.469, -5.418, 6.359], [-5.469, -1.849, 6.359], [-5.469, -12.555, 6.359], [-3.081, -8.916, 7.045], [-3.081, -5.347, 7.045], [-3.081, -1.778, 7.045], [-3.081, -12.484, 7.045], [-0.379, -10.83, 7.266], [-0.379, -7.262, 7.266], [-0.379, -3.693, 7.266], [-0.379, -0.125, 7.266], [-5.237, -9.038, 8.417], [-5.237, -5.47, 8.417], [-5.237, -1.901, 8.417], [-5.237, -12.607, 8.417], [-2.503, -10.706, 8.719], [-2.503, -7.137, 8.719], [-2.503, -3.569, 8.719], [-2.503, 0.0, 8.719], [-0.207, -10.706, 9.303], [-0.207, -7.137, 9.303], [-0.207, -3.569, 9.303], [-0.207, 0.0, 9.303], [-3.35, -8.922, 9.303], [-3.35, -5.353, 9.303], [-3.35, -1.784, 9.303], [-3.35, -12.49, 9.303], [-1.065, -8.935, 9.921], [-1.077, -5.368, 9.934], [-1.028, -1.823, 9.957], [-1.094, -12.513, 9.89], [-4.623, -10.773, 10.169], [-4.576, -7.164, 10.179], [-4.662, -3.672, 10.239], [-4.614, -0.062, 10.18], [-3.179, -8.974, 11.347], [-3.167, -5.335, 11.466], [-3.156, -1.794, 11.372], [-3.212, -12.483, 11.378], [-0.51, -10.765, 11.592], [-0.406, -7.184, 11.574], [-0.572, -3.662, 11.815], [-0.488, -14.264, 11.624], [-4.432, -10.731, 12.203], [-4.384, -7.252, 12.212], [-4.573, -3.633, 12.281], [-4.448, -0.068, 12.219], [-1.258, -8.977, 12.244], [-1.285, -5.525, 12.264], [-1.298, -1.767, 12.334], [-1.335, -12.524, 12.229], [-5.374, -8.966, 12.692], [-5.332, -5.507, 12.904], [-5.414, -1.806, 12.615], [-5.348, -12.509, 12.82], [-2.595, -10.64, 13.155], [-2.443, -7.324, 13.072], [-2.832, -3.249, 13.382], [-2.552, 0.019, 13.098], [-9.871, -16.644, 15.195], [-7.242, -15.555, 15.236], [-11.049, -14.316, 15.255], [-8.455, -18.937, 14.818], [-12.365, -17.872, 15.187], [-10.563, -22.666, 15.281], [-7.894, -21.46, 15.019], [-10.963, -20.072, 14.962], [-9.748, -25.166, 15.061], [-6.795, -23.829, 15.162], [-8.519, -27.536, 14.922], [-12.36, -26.346, 14.769], [-11.692, -16.161, 17.17], [-9.13, -14.954, 17.176], [-6.543, -13.778, 17.206], [-10.662, -18.557, 17.188], [-8.058, -17.353, 17.194], [-12.372, -22.1, 17.144], [-9.686, -20.932, 17.136], [-7.093, -19.743, 16.979], [-11.31, -24.531, 17.147], [-8.644, -23.354, 17.146], [-10.189, -26.846, 17.144], [-7.614, -25.757, 16.862], [-9.935, -16.779, 19.146], [-7.316, -15.589, 19.146], [-10.982, -14.4, 19.146], [-8.887, -19.158, 19.146], [-12.554, -17.968, 19.146], [-10.458, -22.726, 19.146], [-7.84, -21.537, 19.146], [-11.506, -20.347, 19.146], [-9.411, -25.105, 19.146], [-6.792, -23.916, 19.146], [-8.363, -27.484, 19.146], [-12.03, -26.295, 19.146], [-11.768, -16.184, 21.109], [-9.149, -14.994, 21.109], [-6.53, -13.805, 21.109], [-10.72, -18.563, 21.109], [-8.102, -17.373, 21.109], [-12.292, -22.132, 21.109], [-9.673, -20.942, 21.109], [-7.054, -19.752, 21.109], [-11.244, -24.511, 21.109], [-8.625, -23.321, 21.109], [-10.197, -26.89, 21.109], [-7.578, -25.7, 21.109]]}, "structure_relaxed_by_DFT": {"cell_angstrom": [[-6.285, 0.0, 0.0], [0.0, -14.274, 0.0], [0.0, 0.0, 26.609]], "elements": ["O", "O", "O", "O", "O", "O", "O", "O", "Hf", "Hf", "Hf", "Hf", "Hf", "Hf", "Hf", "Hf", "O", "O", "O", "O", "O", "O", "O", "O", "O", "O", "O", "O", "O", "O", "O", "O", "Hf", "Hf", "Hf", "Hf", "Hf", "Hf", "Hf", "Hf", "O", "O", "O", "O", "O", "O", "O", "O", "O", "O", "O", "O", "O", "O", "O", "O", "Hf", "Hf", "Hf", "Hf", "Hf", "Hf", "Hf", "Hf", "O", "O", "O", "O", "O", "O", "O", "O", "Pt", "Pt", "Pt", "Pt", "Pt", "Pt", "Pt", "Pt", "Pt", "Pt", "Pt", "Pt", "Pt", "Pt", "Pt", "Pt", "Pt", "Pt", "Pt", "Pt", "Pt", "Pt", "Pt", "Pt", "Pt", "Pt", "Pt", "Pt", "Pt", "Pt", "Pt", "Pt", "Pt", "Pt", "Pt", "Pt", "Pt", "Pt", "Pt", "Pt", "Pt", "Pt", "Pt", "Pt", "Pt", "Pt", "Pt", "Pt"], "positions_angstrom": [[-1.037, -9.108, 5.5], [-1.037, -5.54, 5.5], [-1.037, -1.971, 5.5], [-1.037, -12.677, 5.5], [-4.501, -10.75, 5.749], [-4.501, -7.182, 5.749], [-4.501, -3.613, 5.749], [-4.501, -0.045, 5.749], [-2.248, -10.643, 6.448], [-2.248, -7.074, 6.448], [-2.248, -3.506, 6.448], [-2.248, -14.212, 6.448], [-5.469, -8.986, 6.359], [-5.469, -5.418, 6.359], [-5.469, -1.849, 6.359], [-5.469, -12.555, 6.359], [-3.081, -8.916, 7.045], [-3.081, -5.347, 7.045], [-3.081, -1.778, 7.045], [-3.081, -12.484, 7.045], [-0.379, -10.83, 7.266], [-0.379, -7.262, 7.266], [-0.379, -3.693, 7.266], [-0.379, -0.125, 7.266], [-5.237, -9.038, 8.417], [-5.237, -5.47, 8.417], [-5.237, -1.901, 8.417], [-5.237, -12.607, 8.417], [-2.503, -10.706, 8.719], [-2.503, -7.137, 8.719], [-2.503, -3.569, 8.719], [-2.503, 0.0, 8.719], [-0.207, -10.706, 9.303], [-0.207, -7.137, 9.303], [-0.207, -3.569, 9.303], [-0.207, 0.0, 9.303], [-3.35, -8.922, 9.303], [-3.35, -5.353, 9.303], [-3.35, -1.784, 9.303], [-3.35, -12.49, 9.303], [-1.075, -8.938, 9.854], [-1.09, -5.368, 9.897], [-1.043, -1.82, 9.902], [-1.096, -12.52, 9.871], [-4.618, -10.765, 10.156], [-4.579, -7.167, 10.185], [-4.655, -3.676, 10.229], [-4.612, -0.048, 10.171], [-3.154, -8.971, 11.341], [-3.172, -5.357, 11.468], [-3.143, -1.771, 11.358], [-3.199, -12.461, 11.364], [-0.532, -10.761, 11.552], [-0.463, -7.202, 11.538], [-0.602, -3.674, 11.772], [-0.493, -14.276, 11.612], [-4.409, -10.732, 12.182], [-4.353, -7.261, 12.216], [-4.591, -3.659, 12.265], [-4.46, -0.097, 12.207], [-1.25, -8.996, 12.279], [-1.288, -5.54, 12.261], [-1.301, -1.779, 12.355], [-1.332, -12.521, 12.206], [-5.364, -8.968, 12.627], [-5.377, -5.526, 12.837], [-5.419, -1.835, 12.538], [-5.35, -12.506, 12.752], [-2.58, -10.637, 13.13], [-2.442, -7.344, 13.093], [-2.853, -3.267, 13.345], [-2.557, 0.027, 13.055], [-9.882, -16.608, 15.124], [-7.246, -15.529, 15.152], [-11.09, -14.303, 15.211], [-8.467, -18.953, 14.792], [-12.375, -17.853, 15.136], [-10.554, -22.659, 15.24], [-7.784, -21.456, 14.989], [-11.021, -20.085, 14.904], [-9.765, -25.16, 15.022], [-6.734, -23.811, 15.103], [-8.572, -27.534, 14.876], [-12.381, -26.331, 14.683], [-11.706, -16.134, 17.113], [-9.139, -14.944, 17.104], [-6.566, -13.746, 17.143], [-10.651, -18.525, 17.104], [-8.06, -17.331, 17.106], [-12.356, -22.063, 17.088], [-9.657, -20.897, 17.043], [-7.07, -19.711, 16.961], [-11.304, -24.506, 17.104], [-8.621, -23.33, 17.068], [-10.18, -26.827, 17.094], [-7.608, -25.725, 16.778], [-9.932, -16.746, 19.054], [-7.314, -15.556, 19.054], [-10.98, -14.367, 19.054], [-8.885, -19.125, 19.054], [-12.551, -17.935, 19.054], [-10.456, -22.694, 19.054], [-7.837, -21.504, 19.054], [-11.504, -20.314, 19.054], [-9.409, -25.073, 19.054], [-6.79, -23.883, 19.054], [-8.361, -27.452, 19.054], [-12.027, -26.262, 19.054], [-11.766, -16.151, 21.017], [-9.147, -14.962, 21.017], [-6.528, -13.772, 21.017], [-10.718, -18.53, 21.017], [-8.099, -17.341, 21.017], [-12.289, -22.099, 21.017], [-9.67, -20.909, 21.017], [-7.052, -19.72, 21.017], [-11.242, -24.478, 21.017], [-8.623, -23.288, 21.017], [-10.194, -26.857, 21.017], [-7.575, -25.667, 21.017]]}, "notes_on_the_results": {"warnings": ["The ceramic's highest atom, from which the height is taken, is one O that stands 0.25 Å higher than the top of the bare face. It needn't have risen alone."]}, "run_times": ["search of a film's placings with PET-MAD (120 atoms): 124 s on 16 vCPUs (AMD EPYC).", "r²SCAN+rVV10 relaxation of a slab, 5 runs (48 to 120 atoms): 59 to 1,088 s each on 16 vCPUs (AMD EPYC, Intel Xeon).", "r²SCAN+rVV10 levels of a slab (120 atoms): 102 s on 16 vCPUs (AMD EPYC)."]}